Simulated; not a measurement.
{"formula": "DyAuPb", "space_group": "F-43m", "property": "Seebeck coefficient against doping and temperature", "of": {"carriers": "electrons"}, "method": {"name": "Boltzmann equation at a constant relaxation time, on r²SCAN's bands with spin–orbit coupling", "program": "VASP 6.6.1 and BoltzTraP2 26.3.1", "known_error": "In our tests on six undoped semimetals at 300 K, it had the wrong sign in four, and missed the measured coefficients by 9 to 177 μV/K. In later tests with our DFT code on ScAs and WSi₂, whose bands overlap by over 1 eV, it had the right signs, and missed their small coefficients by up to 7 μV/K. Our only test on a doped crystal whose bands overlap by over 0.1 eV in r²SCAN was Cu₃SbSe₄, which is really a semiconductor, and there it missed measured coefficients by up to 340 μV/K."}, "notes": ["The bands are VASP's, with its own PAW files, since our DFT code can't give spin–orbit coupling with the PAW files that we made to hold 4f in the core. So their gap without the coupling can differ from the ground state's.", "BoltzTraP2 interpolated the bands from 316 k-points that symmetry leaves distinct, and misses further points near the edges by about 1 meV.", "Each mass is that of one parabolic band with as many electrons and the same conductivity or Seebeck coefficient. Those are of the electrons alone, and count the undoped crystal's own among them.", "While one sign of carrier conducts, the coefficient depends on how the relaxation time changes with energy, and not on its length. The second set of values has scattering in proportion to the density of states, which in doped crystals missed measurements by more, nearly always falling short, and sometimes had the wrong sign. Among undoped semimetals it had the measured sign in CoSi, NbP, NbAs, TaAs and ScAs, but on r²SCAN's bands not in Fe₂VAl.", "Doping only moves the Fermi level in the static crystal's bands, which is crude at 10²¹ per cm³. Phonon drag and polarons are left out, and whether the crystal can be so doped or so heated isn't calculated.", "The remaining notes are on the crystal's structure and ground state.", "Dy is calculated as trivalent, with its 4f electrons held in the core, so their moment and levels are left out. Its PAW file is pslibrary's, regenerated with an added f projector that was set by agreement with VASP.", "The ground state's values with spin–orbit coupling are our DFT code's without it, plus the changes that VASP finds in r²SCAN, since our DFT code can't add it with our PAW files that hold 4f electrons in the core."], "caution": "Some of these results are doubtful; see the notes after them.", "values": {"net_doping_per_cm3": [1e+18, 1e+19, 1e+20, 1e+21], "seebeck_coefficient_microvolt_per_K": {"300 K": [-40, -44, -67, -38], "600 K": [-51, -55, -85, -75], "900 K": [-59, -63, -90, -106]}, "seebeck_coefficient_with_scattering_by_density_of_states_microvolt_per_K": {"300 K": [36, 31, -14, -20], "600 K": [26, 24, 0, -39], "900 K": [17, 15, 1, -49]}, "conductivity_over_relaxation_time_1e18_per_ohm_m_s": {"300 K": [9.8, 10, 13, 66], "600 K": [14, 14, 16, 65], "900 K": [19, 19, 21, 66]}, "undoped_seebeck_coefficient_microvolt_per_K": {"300 K": -40, "600 K": -50, "900 K": -59}, "undoped_seebeck_coefficient_with_scattering_by_density_of_states_microvolt_per_K": {"300 K": 36, "600 K": 26, "900 K": 17}, "undoped_conductivity_over_relaxation_time_1e18_per_ohm_m_s": {"300 K": 9.8, "600 K": 14, "900 K": 19}, "undoped_carriers_of_each_sign_per_cm3": {"300 K": 7.2e+19, "600 K": 1.1e+20, "900 K": 1.5e+20}, "fermi_level_above_the_conduction_band_bottom_eV": {"300 K": [0.02, 0.02, 0.05, 0.26], "600 K": [0.0, 0.01, 0.04, 0.25], "900 K": [-0.01, -0.01, 0.02, 0.24]}, "conductivity_mass_in_electron_masses": {"300 K": [0.46, 0.45, 0.44, 0.43], "600 K": [0.43, 0.43, 0.43, 0.43], "900 K": [0.43, 0.43, 0.43, 0.44]}, "seebeck_mass_in_electron_masses": {"300 K": [1.5, 1.5, 1.4, 1.3], "600 K": [1.4, 1.4, 1.3, 1.3], "900 K": [1.3, 1.3, 1.3, 1.4]}, "highest_power_factor_over_relaxation_time_1e10_W_per_m_K2_s": {"300 K": 11, "600 K": 37, "900 K": 74}, "doping_at_that_power_factor_per_cm3": {"300 K": 5e+20, "600 K": 1e+21, "900 K": 1e+21}, "seebeck_coefficient_at_that_power_factor_microvolt_per_K": {"300 K": -59, "600 K": -75, "900 K": -106}, "with_a_coefficient_of_at_least_100_microvolt_per_K": {"highest_power_factor_over_relaxation_time_1e10_W_per_m_K2_s": {"600 K": 32}, "doping_at_that_power_factor_per_cm3": {"600 K": 4e+20}, "seebeck_coefficient_at_that_power_factor_microvolt_per_K": {"600 K": -100}}, "overlap_of_these_bands_eV": 0.13}, "structure": {"cell": {"a": 6.775}, "sites": [["Dy", "4a", 0, 0, 0], ["Au", "4c", 0.25, 0.25, 0.25], ["Pb", "4b", 0.5, 0.5, 0.5]], "relaxed_in": "r²SCAN", "starting_structure": "a measured one from the Crystallography Open Database"}, "ground_state": {"method": "r²SCAN", "program": "our DFT code", "energy_above_hull_meV_per_atom": 0, "magnetic_order_without_4f_moments": "none"}, "notes_on_the_results": {"notes": ["The undoped crystal's own electrons and holes change the coefficient by 10 μV/K or more up to 10²⁰ per cm³ at 300 K, up to 10²⁰ at 600 K and up to 10²⁰ at 900 K, and the second set's often at heavier doping and lower temperature too. Those values hang on the overlap, and on giving electrons and holes the same relaxation time. r²SCAN can close a real gap. In our DFT code and without spin–orbit coupling, HSE06 gives these bands no gap.", "The bands have an overlap of 0.13 eV, against a gap or overlap of under 0.05 eV without spin–orbit coupling. A narrow gap or an overlap can change much with the method, and these results with it. The 4f electrons of Dy are held in the core. That leaves out their moments, which would scatter the carriers, and their levels, which may lie in the gap and trap them.", "Within 0.3 eV of their bottom, the conduction bands have minima at X (3 valleys) and at Γ (one valley, 0.13 eV higher). Valleys with a barrier of under 15 meV between them count as one.", "If the real crystal has a gap, even HSE06 may leave it too narrow or closed, since the structure was relaxed without one, which can move the bonds that set it.", "The undoped values hang on the overlap, and the coefficient above all on the assumption that electrons and holes have the same relaxation time. At 300, 600 and 900 K the two sets disagree even in its sign, so the bands alone don't settle it.", "The highest power factor is sought among the dopings of 10¹⁷ to 10²¹ per cm³ that give the coefficient the carriers' own sign, and leave the Fermi level within 0.5 eV of the overlap. At 600 and 900 K it is still rising at one of those limits. At 300 and 600 K its coefficient is under 100 μV/K in size, so the carriers' own conduction of heat would leave a poor thermoelectric.", "The remaining notes are on the crystal's structure and ground state.", "The ground state's bands, in r²SCAN, touch or overlap only slightly, and that functional can close a real gap."]}, "run_times": {"this_property": ["VASP, r²SCAN single point, 2 runs (3 atoms): 16 s (4×4×4 k-mesh, light settings) and 52 s (11×11×11 k-mesh) on 4 vCPUs (Intel Xeon).", "VASP, r²SCAN single point with band energies (3 atoms, 8×8×8 k-mesh, bands at 243 k-points): 3.1 min on 4 vCPUs (Intel Xeon).", "VASP, r²SCAN+SOC single point with band energies, 4 runs (3 atoms, 9×9×9 k-mesh): from 4.5 min (bands at 29 k-points) to 6.6 min (bands at 118 k-points) on 16 vCPUs (AMD EPYC), summing to 22 min.", "BoltzTraP2, band interpolation and Boltzmann transport (3 atoms, 10 bands, 316 irreducible k-points): 18 s on 4 vCPUs (AMD EPYC).", "BoltzTraP2, band interpolation and search for valleys (3 atoms, 10 bands, 316 irreducible k-points): 19 s on 4 vCPUs (AMD EPYC).", "Together these used 6.3 vCPU-hours."]}}